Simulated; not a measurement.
{"formula": "Cu2SnSiAs4", "space_group": "I-4", "property": "Bader charges", "method": {"name": "r²SCAN, with Bader's analysis of the density", "program": "our DFT code", "known_error": "In our tests on over 100 crystals, our DFT code's and VASP's mean charges of an element differed by 0.01 e in the median, and by about 0.3 e at most, in perchlorates, where our DFT code's match a calculation with all the electrons."}, "notes": ["A Bader charge is not an oxidation state: in a salt it's usually smaller, and in an alloy it also counts how the atoms share the space.", "Our own script averages the atoms' charges, and gives any maximum of the density on a bond between two like atoms of a non-metal or metalloid to those atoms.", "Electrons between the atoms, as in an electride, count as an atom's unless the density has a maximum there.", "The values leave out spin–orbit coupling."], "values": {"mean_charges_e": {"Cu": 0.23, "Sn": 0.76, "Si": 1.12, "As": -0.59}, "mean_basin_volumes_Å3": {"Cu": 15.6, "Sn": 24.4, "Si": 14.7, "As": 26.4}}, "structure": {"cell": {"a": 5.628, "c": 11.114}, "sites": [["Cu", "2a", 0, 0, 0], ["Cu", "2c", 0, 0.5, 0.25], ["Sn", "2b", 0, 0, 0.5], ["Si", "2d", 0, 0.5, 0.75], ["As", "8g", 0.2274, 0.2284, 0.1349]], "relaxed_in": "r²SCAN", "starting_structure": "a calculated one from the Open Quantum Materials Database"}, "ground_state": {"method": "r²SCAN", "program": "our DFT code", "energy_above_hull_meV_per_atom": 46, "magnetic_order": "none"}, "run_times": {"this_property": ["Our DFT code, r²SCAN single point with Bader charges (8 atoms, 600 k-points): 32 s on 4 vCPUs (AMD EPYC)."]}}